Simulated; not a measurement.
{"formula": "LiBa2GaS4", "space_group": "P2_1/m", "property": "surface energy and band edges", "of": {"face": "(1 0 -4)", "termination": "half a plane of LiBa2GaS4, with LiBa2GaS4 at 2.04 Å beneath it as cut"}, "method": {"name": "r²SCAN+rVV10 on a slab, with HSE06 for the band edges that are marked so", "program": "dft", "known_error": "In our tests on ten faces, ionisation energies were on average 0.4 eV off in HSE06 and 0.8 in r²SCAN, and up to 1.1 and 1.7 too low (MgO), and seven faces' affinities 0.3 and 0.4 eV off on average, and up to 0.9 and 1.2; the surface energy is untested."}, "notes": ["The band edges are the crystal's own, and leave out the face's states in the gap.", "The cut leaves half of one plane on each side, and a face that ends in a whole plane can have very different values.", "The cut breaks 12.5 Ba–S (3.15 to 3.25 Å), 3.1 Li–S (2.49 Å) and 1.0 Ga–S (2.30 Å) bonds per nm², for the two new faces together.", "The slab is bare and stoichiometric. A learned potential (PET-OMat) chose its cut and starting positions, from which r²SCAN+rVV10 relaxed it, with its middle held. A reconstruction may have been missed.", "The remaining notes are on the crystal's structure and ground state.", "The gap in r²SCAN+rVV10 is typically 20 to 30% too narrow, by our tests."], "caution": "Some of these results are doubtful; see the notes after them.", "structure": {"cell": {"a": 7.211, "b": 6.952, "c": 8.226, "beta": 106.59}, "sites": [["Li", "2e", 0.2213, 0.25, 0.3055], ["Ba", "2e", 0.745, 0.25, 0.4367], ["Ba", "2e", 0.7599, 0.25, 0.9398], ["Ga", "2e", 0.2234, 0.25, 0.8042], ["S", "2e", 0.3957, 0.25, 0.0847], ["S", "2e", 0.4018, 0.25, 0.6132], ["S", "4f", 0.0116, 0.0011, 0.7471]], "relaxed_in": "r²SCAN+rVV10", "starting_structure": "a calculated one from the Open Quantum Materials Database", "slab": {"atoms": 128, "thickness_A": 16.5, "surface_cell": {"a": 6.95, "b": 27.64, "gamma": 90.0}}}, "values": {"surface_energy_J_per_m2": 0.8, "ionisation_energy_eV": 4.6, "electron_affinity_eV": 2.13, "ionisation_energy_hse06_eV": 4.94, "electron_affinity_hse06_eV": 1.88, "gap_at_face_eV": 2.32, "filled_surface_states_above_valence_top_eV": 0.15, "tensile_surface_stress_averaged_over_directions_N_per_m": 0.2, "outer_atoms_move_out_from_slab_middle_A": {"S": 0.04, "Li": -0.54, "Ba": -0.15, "Ga": -0.58}}, "ground_state": {"method": "r²SCAN+rVV10", "program": "dft", "energy_above_hull_meV_per_atom": 0, "magnetic_order": "none"}, "notes_on_the_results": {"notes": ["Another cut of this face, which the learned potential puts about as low or lower, wasn't calculated to the end or failed a check."]}, "run_times": {"this_property": ["The learned potential PET-OMat, first guess at the structure, which DFT may not use (16 atoms): 7 s on 4 vCPUs (AMD EPYC).", "The learned potential PET-OMat, screening and relaxations of candidate slabs, 3 runs (at most 128 atoms): from 83 s (1 face) to 8.1 min (16 faces) on 16 vCPUs, summing to 11 min.", "r²SCAN+rVV10 relaxation in a fixed cell, 8 runs (cell with vacuum): from 20 s (32 atoms, 9 k-points, 5 steps) to 1.9 min (128 atoms, 3 k-points, 7 steps) on 16 vCPUs (AMD EPYC), summing to 7.5 min.", "r²SCAN+rVV10 single point, 9 runs (cell with vacuum): from 12 s (32 atoms, 9 k-points) to 57 s (128 atoms, 3 k-points) on 16 vCPUs (AMD EPYC), summing to 4.4 min.", "r²SCAN+rVV10 single point, 5 runs: from 14 s (16 atoms, 36 k-points) to 38 s (32 atoms, 4 k-points, cell with vacuum) on 4 vCPUs (AMD EPYC), summing to 1.9 min.", "r²SCAN+rVV10 single point with band energies, 4 runs (cell with vacuum): from 39 s (48 atoms, 9 k-points, bands at 14 k-points) to 3.6 min (128 atoms, 3 k-points, bands at 10 k-points) on 16 vCPUs (AMD EPYC), summing to 7.9 min.", "r²SCAN+rVV10 single point with band energies, 2 runs (16 atoms, bands at 1 k-point): 12 s (3×3×3 k-mesh) and 14 s (24 k-points) on 4 vCPUs (AMD EPYC).", "HSE06 single point with band energies (16 atoms, 24 k-points, bands at 1 k-point): 17 s on 16 vCPUs (AMD EPYC).", "HSE06 single point, 3 runs (cell with vacuum): from 33 s (32 atoms, 4 k-points) to 2.4 min (80 atoms, 2 k-points) on 16 vCPUs (AMD EPYC), summing to 3.6 min.", "Together these used 9.4 vCPU-hours.", "These runs were for 4 cuts of its faces together."]}}